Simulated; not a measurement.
{"formula": "CuMg2GaS4", "space_group": "I-42m", "property": "point defect", "of": {"defect": "Mg on Cu's site"}, "method": {"name": "HSE06 supercell at one k-point, with the atoms held where r²SCAN left them after a search in PBEsol, and corrected for its size", "program": "VASP 6.6.1, with our DFT code for the band gap and the permittivities, and pydefect 0.10.1 for the correction", "known_error": "This sort of defect wasn't checked systematically, but donors' levels deeper than 0.1 eV were 0.3 eV from measured ones on average, and anion vacancies' 0.5 eV."}, "notes": ["Charges from +1 to −1 were calculated, in a supercell of 48 atoms whose images lie 10.3 Å apart. There, at one mean-value k-point, away from Γ, VASP relaxed twelve defect structures with PBEsol, and then, with r²SCAN, the best at each charge that the defect held. A relaxation stops, often at its first step in the second functional, once it is predicted to gain under 4 meV more in the first or 8 meV in the second, and that gain is counted. One that runs out of steps may have up to 50 meV left. The size correction (after Kumagai and Oba) uses a static permittivity of 7.5 to 7.7 by axis.", "This Mg has its usual valence at a charge of +1, so at −1 the last electrons may be trapped on the host's atoms beside it, or lie in its own 3s shell. Only the nearest neighbours are listed, so longer bonds may be left out.", "The remaining notes are on the crystal's structure and ground state.", "r²SCAN puts Cu's and Ag's filled d levels too high, so such a compound's gap is typically 0.6 to 1.1 eV too narrow, and can close."], "caution": "Some of these results are doubtful; see the notes after them.", "structure": {"cell": {"a": 5.494, "c": 10.919}, "sites": [["Cu", "2a", 0, 0, 0], ["Mg", "4d", 0, 0.5, 0.25], ["Ga", "2b", 0, 0, 0.5], ["S", "8i", 0.2464, 0.2464, 0.384]], "relaxed_in": "r²SCAN", "starting_structure": "a calculated one, made by putting other elements into a structure from the Materials Project or the Crystallography Open Database and relaxing it with the learned potential PET-OMat"}, "values": {"host_band_gap_eV": 2.96, "stable_charges": [1, -1], "further_charges_may_be_stable": true, "transition_levels": [{"charges": "+1/-1", "above_valence_band_eV": 2.86, "below_conduction_band_eV": 0.1}]}, "ground_state": {"method": "r²SCAN", "program": "our DFT code", "energy_above_hull_meV_per_atom": 38, "magnetic_order": "none"}, "notes_on_the_results": {"notes": ["VASP then ran HSE06 on three of the defect's structures and on the perfect cell, with the atoms held. Those are the states that were stable in r²SCAN or might become so, and the hybrid hasn't tested any other charge. The valence-band top is the perfect cell's highest level, moved by r²SCAN's step from its k-point to the true top, and the gap of 3.0 eV is HSE06's by our DFT code.", "As the Fermi level rises through the gap, the defect's charge goes from +1 to −1. (+1/−1) lies 2.86 eV above the valence-band top and 0.10 eV below the conduction-band bottom. It takes more than one electron at once, but there the charge 0 lies 0.04 eV higher by a hydrogen-like estimate, so near that a negative U isn't shown.", "Counting from the valence-band top, the study from r²SCAN's energies, in the same gap, has (+1/0) at 2.69 eV; (0/−1) at 2.86 eV. That study's energy at a charge of 0 isn't plain r²SCAN's, whose self-interaction tends to spread a carrier. The trapped electron's energy is taken from its orbital, as calculated in the same structure without that carrier. Not all of that study's levels are settled.", "At a charge of +1, it has 4 S at 2.44 Å, where Cu had 4 S at 2.34 Å. At a charge of −1, it has 4 S at 2.43 to 2.53 Å and 1 Ga at 2.79 Å, where Cu had 4 S at 2.34 Å, and one Ga atom has moved 1.3 Å towards the defect's site.", "At a charge of −1 at least one starting structure didn't settle, or rearranged the whole cell, and is left out.", "A charge of 0 came out stable in r²SCAN, and here its energy is only an estimate, so the level that skips it may be false.", "The level (+1/−1) lies so near the conduction-band bottom that the charge −1 may not be stable. HSE06 often makes so wide a gap too narrow, by a few tenths of an eV or, in the widest, by over 2 eV, so levels may lie further from one edge or both than is given, and one just inside the true gap may be missed."]}, "run_times": {"this_property": ["Our DFT code, r²SCAN single point (8 atoms, 75 k-points): 9 s on 4 vCPUs (Intel Xeon Platinum 8124M).", "Our DFT code, HSE06 single point with band energies (8 atoms, 75 k-points, bands at 2 k-points): 36 s on 16 vCPUs (AMD EPYC).", "Our DFT code, r²SCAN single point with band energies (8 atoms, 147 k-points, bands at 4 k-points): 6 s on 4 vCPUs (Intel Xeon 6975P-C).", "Our DFT code, r²SCAN DFPT Γ-point phonons, permittivity and Born charges with their ground state (8 atoms, 5×5×5 k-mesh, further k-points of its own for the field's response): 28 s on 16 vCPUs (AMD EPYC).", "pydefect, finite-size charge corrections, 17 runs: 2 to 4 s each on 4 vCPUs, summing to 42 s.", "Its runs, timed or not, include those on the perfect crystal, and the semilocal search for the defect's structures."]}}